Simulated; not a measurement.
{"material": "Ir(001) on Pt₂Si(112) (ThH₂ structure)", "family": "metal films on silicides and a germanide", "design": {"metal": "Ir(001)", "substrate": "Pt2Si(112)"}, "interface": "Ir(001) on Pt₂Si(112) (ThH₂ structure)", "metal_structure": "fcc", "model": "A clean film on a clean face, at 0 K. It is strained to a common cell with at least six of its atoms to a layer, and never to a smaller one or a multiple of that, even where the two lattices match, so it usually meets the face at many different sites. The work of adhesion is the work to part them, or twice the metal's surface energy if that is less. The contact angle follows from it by the Young–Dupré equation.", "method": "r²SCAN+rVV10 with PAW at 450 eV, in the DFT code. The learned potential PET-MAD searched for the face's reconstruction and the film's placing, and DFT relaxed the lowest that it found, with the ceramic's lower half held and the film's outer layers rigid. There is no dipole correction. Each material's crystal and surface energy, and an insulator's band edges, were calculated once beforehand, and aren't among this design's timed runs.", "check_against_measurements": {"summary": "No measurement of wetting was found for these crystals, so the values are unchecked. On insulating oxides and halides, the same method's changes were 0.73 J/m² off, against 0.84 for predicting none.", "properties": {}}, "work_of_adhesion_J_per_m2": 4.28, "work_to_part_J_per_m2": 4.28, "work_to_part_before_sides_relax_J_per_m2": 4.47, "work_to_part_by_PET_MAD_J_per_m2": 3.42, "given_back_as_sides_relax_J_per_m2": {"film": 0.05, "ceramic": 0.14}, "contact_angle_degrees": 78, "metal_surface_energy_J_per_m2": 3.55, "ceramic_surface_energy_mean_of_both_faces_J_per_m2": 1.81, "first_layer_above_highest_ceramic_atom_angstrom": 2.1, "first_layer_to_nearest_ceramic_atom": {"Ir–Si": {"least_angstrom": 2.31, "mean_angstrom": 3.12, "film_atoms": 6, "film_atoms_near_the_least": 2, "near_means_within_angstrom": 0.35}, "Ir–Pt": {"least_angstrom": 2.67, "mean_angstrom": 2.8, "film_atoms": 6, "film_atoms_near_the_least": 6, "near_means_within_angstrom": 0.35}}, "in_the_top_angstrom_of_a_cell_of_the_bare_face": "1 Si and 2 Pt", "area_angstrom2": 45.3, "film_principal_strains": [0.0261, 0.0], "angle_as_laid_between_film_shortest_in_plane_bond_and_face_shortest_repeat_degrees": 0.0, "k_mesh": [5, 3, 1], "crystals": ["Pt₂Si is indexed in I4/mmm, with a = 3.935 Å, c = 5.933 Å, as DFT relaxed it. It started from the Crystallography Open Database's entry 1539010, which PET-MAD relaxed first."], "structure_relaxed_by_PET_MAD": {"cell_angstrom": [[-5.564, 0.0, 0.0], [0.0, -8.134, 0.0], [0.0, 0.0, 27.029]], "elements": ["Si", "Si", "Pt", "Pt", "Pt", "Pt", "Si", "Si", "Pt", "Pt", "Pt", "Pt", "Si", "Si", "Pt", "Pt", "Pt", "Pt", "Pt", "Pt", "Pt", "Pt", "Si", "Si", "Pt", "Pt", "Pt", "Pt", "Si", "Si", "Ir", "Ir", "Ir", "Ir", "Ir", "Ir", "Ir", "Ir", "Ir", "Ir", "Ir", "Ir", "Ir", "Ir", "Ir", "Ir", "Ir", "Ir", "Ir", "Ir", "Ir", "Ir", "Ir", "Ir"], "positions_angstrom": [[-2.785, -1.645, 5.5], [-2.785, -5.712, 5.5], [-4.129, -3.678, 5.642], [-4.129, -7.745, 5.642], [-1.443, -3.678, 5.645], [-1.443, -7.745, 5.645], [-0.001, -3.677, 7.542], [-0.001, -7.744, 7.542], [-1.387, -1.644, 7.583], [-1.387, -5.711, 7.583], [-4.179, -1.644, 7.583], [-4.179, -5.71, 7.583], [-2.782, -1.643, 9.574], [-2.782, -5.71, 9.574], [-4.173, -3.676, 9.574], [-4.173, -7.743, 9.574], [-1.391, -3.676, 9.574], [-1.391, -7.743, 9.574], [-1.396, -1.601, 11.613], [-1.386, -5.742, 11.576], [-4.168, -1.602, 11.612], [-4.176, -5.743, 11.576], [0.002, -3.663, 11.579], [0.002, -7.745, 11.708], [-4.193, -3.701, 13.553], [-4.194, -7.702, 13.734], [-1.359, -3.704, 13.557], [-1.358, -7.701, 13.736], [-2.777, -1.726, 13.68], [-2.778, -5.654, 13.61], [-5.563, -6.246, 15.797], [-5.563, -3.517, 15.864], [-5.562, -8.976, 15.833], [-8.345, -6.249, 15.847], [-8.346, -3.534, 15.872], [-8.345, -8.983, 15.83], [-6.934, -7.604, 17.723], [-6.945, -4.904, 17.688], [-6.951, -2.169, 17.699], [-4.195, -7.603, 17.722], [-4.183, -4.903, 17.688], [-4.176, -2.17, 17.7], [-5.564, -6.246, 19.611], [-5.564, -3.535, 19.611], [-5.564, -8.957, 19.611], [-8.346, -6.246, 19.611], [-8.346, -3.535, 19.611], [-8.346, -8.957, 19.611], [-6.955, -7.602, 21.529], [-6.955, -4.89, 21.529], [-6.955, -2.179, 21.529], [-4.173, -7.602, 21.529], [-4.173, -4.89, 21.529], [-4.173, -2.179, 21.529]]}, "structure_relaxed_by_DFT": {"cell_angstrom": [[-5.564, 0.0, 0.0], [0.0, -8.134, 0.0], [0.0, 0.0, 27.029]], "elements": ["Si", "Si", "Pt", "Pt", "Pt", "Pt", "Si", "Si", "Pt", "Pt", "Pt", "Pt", "Si", "Si", "Pt", "Pt", "Pt", "Pt", "Pt", "Pt", "Pt", "Pt", "Si", "Si", "Pt", "Pt", "Pt", "Pt", "Si", "Si", "Ir", "Ir", "Ir", "Ir", "Ir", "Ir", "Ir", "Ir", "Ir", "Ir", "Ir", "Ir", "Ir", "Ir", "Ir", "Ir", "Ir", "Ir", "Ir", "Ir", "Ir", "Ir", "Ir", "Ir"], "positions_angstrom": [[-2.785, -1.645, 5.5], [-2.785, -5.712, 5.5], [-4.129, -3.678, 5.642], [-4.129, -7.745, 5.642], [-1.443, -3.678, 5.645], [-1.443, -7.745, 5.645], [-0.001, -3.677, 7.542], [-0.001, -7.744, 7.542], [-1.387, -1.644, 7.583], [-1.387, -5.711, 7.583], [-4.179, -1.644, 7.583], [-4.179, -5.71, 7.583], [-2.782, -1.643, 9.574], [-2.782, -5.71, 9.574], [-4.173, -3.676, 9.574], [-4.173, -7.743, 9.574], [-1.391, -3.676, 9.574], [-1.391, -7.743, 9.574], [-1.397, -1.592, 11.597], [-1.389, -5.735, 11.572], [-4.169, -1.592, 11.597], [-4.176, -5.735, 11.572], [-0.001, -3.655, 11.544], [-0.001, -7.738, 11.678], [-4.204, -3.675, 13.52], [-4.192, -7.698, 13.706], [-1.363, -3.674, 13.52], [-1.376, -7.698, 13.705], [-2.784, -1.7, 13.641], [-2.783, -5.624, 13.586], [-5.567, -6.284, 15.777], [-5.566, -3.546, 15.815], [-5.566, -8.98, 15.798], [-8.349, -6.269, 15.804], [-8.348, -3.552, 15.845], [-8.349, -9.001, 15.806], [-6.928, -7.62, 17.678], [-6.945, -4.939, 17.62], [-6.947, -2.179, 17.635], [-4.203, -7.621, 17.678], [-4.187, -4.939, 17.62], [-4.185, -2.179, 17.635], [-5.566, -6.266, 19.552], [-5.566, -3.554, 19.552], [-5.566, -8.977, 19.552], [-8.348, -6.266, 19.552], [-8.348, -3.554, 19.552], [-8.348, -8.977, 19.552], [-6.957, -7.621, 21.469], [-6.957, -4.91, 21.469], [-6.957, -2.199, 21.469], [-4.175, -7.621, 21.469], [-4.175, -4.91, 21.469], [-4.175, -2.199, 21.469]]}, "notes_on_the_results": {"warnings": ["The ceramic itself would cleave for less than the work of adhesion, at 3.62 J/m²."]}, "run_times": ["search of a film's placings with PET-MAD (54 atoms): 59 s on 16 vCPUs (AMD EPYC).", "r²SCAN+rVV10 relaxation of a slab, 5 runs (24 to 54 atoms): 27 to 126 s each on 16 vCPUs (AMD EPYC, Intel Xeon)."]}